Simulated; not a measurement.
{"formula": "IrIn3F", "space_group": "Cmmm", "property": "electric field gradients and quadrupole couplings", "method": {"name": "r²SCAN+rVV10", "program": "dft", "known_error": "These runs use's own PAW data, which differ from the ground state's."}, "notes": ["The gradients are for atoms at rest. Vzz is the tensor's principal value of largest size. A coupling is the size of eQVzz/h, for the isotope's tabulated quadrupole moment Q (Stone, IAEA, INDC(NDS)-0833, 2021). A site's number counts its element's sites in the structure's order.", "Spin–orbit coupling is left out, which can move the gradients at and beside Ir and In. In our tests it moved some heavy elements' by next to nothing, and Bi's in Bi₂Se₃ by over half."], "values": {"sites": {"Ir": {"Vzz_1e21_V_per_m2": 8.42, "asymmetry": 0.68, "Vzz_axis": "along c", "isotope": "191Ir", "quadrupole_coupling_size_MHz": 166, "highest_NQR_line_MHz": 89.3}, "In1": {"Vzz_1e21_V_per_m2": -44.9, "asymmetry": 0.06, "isotope": "115In", "quadrupole_coupling_size_MHz": 839, "highest_NQR_line_MHz": 140}, "In2": {"Vzz_1e21_V_per_m2": -46.1, "asymmetry": 0.01, "isotope": "115In", "quadrupole_coupling_size_MHz": 860, "highest_NQR_line_MHz": 143}, "In3": {"Vzz_1e21_V_per_m2": -44.4, "asymmetry": 0.02, "isotope": "115In", "quadrupole_coupling_size_MHz": 829, "highest_NQR_line_MHz": 138}, "In4": {"Vzz_1e21_V_per_m2": -30.9, "asymmetry": 0.4, "isotope": "115In", "quadrupole_coupling_size_MHz": 577, "highest_NQR_line_MHz": 94.9}, "F": {"Vzz_1e21_V_per_m2": 4.41, "asymmetry": 0.03}}}, "structure": {"cell": {"a": 10.19, "b": 10.235, "c": 5.072}, "sites": [["Ir", "4i", 0, 0.2494, 0], ["In", "2a", 0, 0, 0], ["In", "2b", 0.5, 0, 0], ["In", "4e", 0.25, 0.25, 0], ["In", "4j", 0, 0.3101, 0.5], ["F", "4h", 0.3732, 0, 0.5]], "relaxed_in": "r²SCAN+rVV10", "starting_structure": "a calculated one from the Open Quantum Materials Database"}, "ground_state": {"method": "r²SCAN+rVV10", "program": "dft", "energy_above_hull_meV_per_atom": 131, "magnetic_order": "none"}, "notes_on_the_results": {"notes": ["By Löwdin's projections in the DFT code, Ir's d orbitals hold 8.26 electrons, and dxy + dx²−y² − (dxz + dyz)/2 − dz² is −0.06, with z along the axis of Vzz. These counts move charge from anions to cations, so they compare only between sites with like neighbours, and to about 0.03 electron. A positive imbalance makes Vzz more positive, but uneven p orbitals, which aren't counted, often outweigh it.", "The gradient at Ir is less sure than the known error says.", "At In1, In2, In3, In4 and F, a coarser mesh of k-points may change the gradient by up to a quarter, or by 0.04 × 10²¹ V/m² where it is small."]}, "run_times": {"this_property": ["r²SCAN+rVV10 single point with electric field gradients (10 atoms, 1,408 k-points): 95 s on 4 vCPUs (Intel Xeon).", "r²SCAN+rVV10 single point with electric field gradients on a coarser k-mesh as a check (10 atoms, 700 k-points): 69 s on 4 vCPUs (Intel Xeon).", "r²SCAN+rVV10 single point (10 atoms, 320 k-points): 13 s on 16 vCPUs (AMD EPYC).", "Together these used 14 vCPU-minutes."]}}